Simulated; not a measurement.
{"formula": "C17H12BrNO", "space_group": "P-1", "property": "electric field gradients and quadrupole couplings", "method": {"name": "r²SCAN+rVV10", "program": "dft", "known_error": "In our tests on 74 crystals, 83 quadrupole couplings of various elements lay typically 10% from the measured ones, and within 25% four times in five, though small ones can be far off."}, "notes": ["The gradients are for atoms at rest. Vzz is the tensor's principal value of largest size. A coupling is the size of eQVzz/h, for the isotope's tabulated quadrupole moment Q (Stone, IAEA, INDC(NDS)-0833, 2021). A site's number counts its element's sites in the structure's order.", "Our tests had no ²H, and no ¹⁴N in a molecule. Where water or a CH₃, NH₃ or NH₄ group turns, a measured coupling is an average, and can be far smaller.", "The remaining notes are on the crystal's structure and ground state.", "In a crystal of molecules, the gap in r²SCAN+rVV10 was typically 35 to 45% narrower than by G₀W₀ in our tests."], "caution": "Some of these results are doubtful; see the notes after them.", "structure": {"cell": {"a": 5.576, "b": 7.186, "c": 16.148, "alpha": 89.86, "beta": 84.26, "gamma": 84.45}, "sites": [["C", "2i", -0.001, 0.201, 0.2256], ["C", "2i", 0.0234, 0.8077, 0.8605], ["C", "2i", 0.0525, 0.2222, 0.3964], ["C", "2i", 0.1142, 0.2442, 0.9923], ["C", "2i", 0.1464, 0.8583, 0.6314], ["C", "2i", 0.1494, 0.2565, 0.0822], ["C", "2i", 0.1728, 0.8683, 0.7148], ["C", "2i", 0.1699, 0.321, 0.8059], ["C", "2i", 0.2014, 0.281, 0.2536], ["C", "2i", 0.223, 0.2904, 0.34], ["C", "2i", 0.2177, 0.3343, 0.72], ["C", "2i", 0.3508, 0.335, 0.1103], ["C", "2i", 0.3515, 0.244, 0.8529], ["C", "2i", 0.3739, 0.3483, 0.1937], ["C", "2i", 0.3743, 0.8087, 0.2724], ["C", "2i", 0.4218, 0.821, 0.1868], ["C", "2i", 0.4442, 0.2696, 0.6819], ["H", "2i", -0.0055, 0.373, 0.8359], ["H", "2i", 0.0705, 0.2299, 0.4625], ["H", "2i", 0.0789, 0.3966, 0.6834], ["H", "2i", 0.1769, 0.868, 0.8822], ["H", "2i", 0.1988, 0.8606, 0.3027], ["H", "2i", 0.2784, 0.914, 0.5865], ["H", "2i", 0.3256, 0.9295, 0.7363], ["H", "2i", 0.2803, 0.8783, 0.1499], ["H", "2i", 0.3764, 0.3524, 0.3608], ["H", "2i", 0.4858, 0.3901, 0.0663], ["H", "2i", 0.4824, 0.2215, 0.9665], ["H", "2i", 0.526, 0.4112, 0.2148], ["O", "2i", 0.087, 0.7602, 0.0324], ["N", "2i", 0.3242, 0.2377, 0.9401], ["Br", "2i", 0.5085, 0.2882, 0.5645]], "relaxed_in": "r²SCAN+rVV10", "starting_structure": "a measured one from the Crystallography Open Database"}, "values": {"sites": {"C1": {"Vzz_1e21_V_per_m2": 2.82, "asymmetry": 0.09}, "C2": {"Vzz_1e21_V_per_m2": 3.21, "asymmetry": 0.09}, "C3": {"Vzz_1e21_V_per_m2": 3.27, "asymmetry": 0.13}, "C4": {"Vzz_1e21_V_per_m2": 3.2, "asymmetry": 0.7}, "C5": {"Vzz_1e21_V_per_m2": 3.06, "asymmetry": 0.15}, "C6": {"Vzz_1e21_V_per_m2": 2.14, "asymmetry": 0.64}, "C7": {"Vzz_1e21_V_per_m2": 3.13, "asymmetry": 0.22}, "C8": {"Vzz_1e21_V_per_m2": 2.62, "asymmetry": 0.31}, "C9": {"Vzz_1e21_V_per_m2": 3.0, "asymmetry": 0.08}, "C10": {"Vzz_1e21_V_per_m2": 2.87, "asymmetry": 0.26}, "C11": {"Vzz_1e21_V_per_m2": 2.66, "asymmetry": 0.18}, "C12": {"Vzz_1e21_V_per_m2": 2.75, "asymmetry": 0.31}, "C13": {"Vzz_1e21_V_per_m2": -2.98, "asymmetry": 0.06}, "C14": {"Vzz_1e21_V_per_m2": 3.08, "asymmetry": 0.17}, "C15": {"Vzz_1e21_V_per_m2": 2.7, "asymmetry": 0.2}, "C16": {"Vzz_1e21_V_per_m2": 2.53, "asymmetry": 0.18}, "C17": {"Vzz_1e21_V_per_m2": -3.36, "asymmetry": 0.83}, "H1": {"Vzz_1e21_V_per_m2": 2.86, "asymmetry": 0.06, "isotope": "2H", "quadrupole_coupling_size_MHz": 0.198, "highest_NQR_line_MHz": 0.151}, "H2": {"Vzz_1e21_V_per_m2": 2.86, "asymmetry": 0.06, "isotope": "2H", "quadrupole_coupling_size_MHz": 0.197, "highest_NQR_line_MHz": 0.151}, "H3": {"Vzz_1e21_V_per_m2": 2.85, "asymmetry": 0.06, "isotope": "2H", "quadrupole_coupling_size_MHz": 0.197, "highest_NQR_line_MHz": 0.151}, "H4": {"Vzz_1e21_V_per_m2": 2.85, "asymmetry": 0.05, "isotope": "2H", "quadrupole_coupling_size_MHz": 0.197, "highest_NQR_line_MHz": 0.15}, "H5": {"Vzz_1e21_V_per_m2": 2.85, "asymmetry": 0.06, "isotope": "2H", "quadrupole_coupling_size_MHz": 0.197, "highest_NQR_line_MHz": 0.151}, "H6": {"Vzz_1e21_V_per_m2": 2.85, "asymmetry": 0.05, "isotope": "2H", "quadrupole_coupling_size_MHz": 0.197, "highest_NQR_line_MHz": 0.15}, "H7": {"Vzz_1e21_V_per_m2": 2.85, "asymmetry": 0.06, "isotope": "2H", "quadrupole_coupling_size_MHz": 0.197, "highest_NQR_line_MHz": 0.15}, "H8": {"Vzz_1e21_V_per_m2": 2.78, "asymmetry": 0.09, "isotope": "2H", "quadrupole_coupling_size_MHz": 0.192, "highest_NQR_line_MHz": 0.148}, "H9": {"Vzz_1e21_V_per_m2": 2.85, "asymmetry": 0.07, "isotope": "2H", "quadrupole_coupling_size_MHz": 0.197, "highest_NQR_line_MHz": 0.151}, "H10": {"Vzz_1e21_V_per_m2": 2.83, "asymmetry": 0.08, "isotope": "2H", "quadrupole_coupling_size_MHz": 0.196, "highest_NQR_line_MHz": 0.151}, "H11": {"Vzz_1e21_V_per_m2": 3.43, "asymmetry": 0.19, "isotope": "2H", "quadrupole_coupling_size_MHz": 0.237, "highest_NQR_line_MHz": 0.189}, "H12": {"Vzz_1e21_V_per_m2": 2.84, "asymmetry": 0.06, "isotope": "2H", "quadrupole_coupling_size_MHz": 0.196, "highest_NQR_line_MHz": 0.15}, "O": {"Vzz_1e21_V_per_m2": -15.2, "asymmetry": 0.24, "isotope": "17O", "quadrupole_coupling_size_MHz": 9.44, "highest_NQR_line_MHz": 2.8}, "N": {"Vzz_1e21_V_per_m2": -7.46, "asymmetry": 0.22, "isotope": "14N", "quadrupole_coupling_size_MHz": 3.69, "highest_NQR_line_MHz": 2.97}, "Br": {"Vzz_1e21_V_per_m2": 73.0, "asymmetry": 0.08, "Vzz_axis": "towards a neighbouring C", "isotope": "79Br", "quadrupole_coupling_size_MHz": 545, "highest_NQR_line_MHz": 273}}}, "ground_state": {"method": "r²SCAN+rVV10", "program": "dft", "energy_above_hull_meV_per_atom": 212, "magnetic_order": "none"}, "notes_on_the_results": {"notes": ["By Löwdin's projections, Br's p orbital along the axis of Vzz holds 1.21 electrons, and the two across it 1.94 each on average. These counts move charge from anions to cations, so they compare only between sites with like neighbours, and to about 0.03 electron. In our tests such counts followed large changes of a gradient, but not always those of about 10%.", "Where the asymmetry is near 1, Vzz's sign and axis say little.", "The remaining notes are on the crystal's structure and ground state.", "Its volume ends 7% smaller and its cell's b ends 6% shorter than in the measured structure from which it began. The calculation leaves out thermal and zero-point expansion."]}, "run_times": {"this_property": ["r²SCAN+rVV10 single point with electric field gradients (64 atoms, 72 k-points): 30 s on 16 vCPUs (AMD EPYC).", "r²SCAN+rVV10 single point (64 atoms, 72 k-points): 76 s on 16 vCPUs (Intel Xeon).", "Together these used 28 vCPU-minutes."]}}